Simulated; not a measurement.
{"formula": "VNi4Ga3", "space_group": "P4/mmm", "property": "magnetic ground state among collinear orders", "method": {"name": "r²SCAN", "program": "dft", "known_error": "On metals of V to Ni other than oxides and halides in our tests, it told rightly whether a magnet has a net moment or is an antiferromagnet in 82 of 96, made strong magnets' net moments 14% too large on average, and gave moments to 13 of 22 that have no magnetic order. Its competing phases and elements may have used any of our builds. Put on one zero, their energies agreed within 0.13 meV per atom in nine of ten, but about one magnetic run in fifty ended in another state."}, "notes": ["The moments are spins alone, and a site's is that within a sphere whose radius is about 0.4 of its atom's shortest bond.", "A label such as Ni1 counts that element's sites, in the structure's order.", "Plain r²SCAN's moments in the antiferromagnetic metals that we tested were about right where the measured ones are large, but 1 to 2 μB too high where those are about 2 μB or less. Plain r²SCAN also gives moments, small or large, to many metals that have no magnetic order."], "caution": "Some of these results are doubtful; see the notes after them.", "values": {"magnetic_order": "antiferromagnetic", "kind_of_order_is_decided_in_this_method": false, "net_moment_μB_per_formula_unit": 0.0, "site_moments_μB": {"V": [1.23, -1.23], "Ni1": [0.36, -0.36]}, "list_of_orders": [{"order": "parallel spins", "energy_meV_per_magnetic_atom": 0}, {"order": "the ground state's order (spins opposed in none of the V–V pairs at 2.82 Å, none at 3.99 Å and all at 12.02 Å)", "energy_meV_per_magnetic_atom": 2.8}, {"order": "spins opposed in 1/4 of the V–V pairs at 2.82 Å, half at 3.99 Å and none at 12.02 Å", "energy_meV_per_magnetic_atom": 36}, {"order": "spins opposed in 1/4 of the V–V pairs at 2.82 Å, half at 3.99 Å and all at 12.02 Å", "energy_meV_per_magnetic_atom": 37}, {"order": "spins opposed in all of the V–V pairs at 2.82 Å, none at 3.99 Å and all at 12.02 Å", "energy_meV_per_magnetic_atom": 94}]}, "structure": {"cell": {"a": 2.815, "c": 12.096}, "sites": [["V", "1a", 0, 0, 0], ["Ni", "2h", 0.5, 0.5, 0.1306], ["Ni", "2h", 0.5, 0.5, 0.3778], ["Ga", "1b", 0, 0, 0.5], ["Ga", "2g", 0, 0, 0.2521]], "relaxed_in": "r²SCAN", "starting_structure": "a calculated one from the Alexandria database"}, "ground_state": {"method": "r²SCAN", "program": "dft", "energy_above_hull_meV_per_atom": 56}, "notes_on_the_results": {"notes": ["By their coarse meshes of k-points, the list's energies can be several meV off.", "The magnetic order is undecided, since the lowest states are too close to rank with confidence. One of them has a net moment of 2.2 μB per formula unit, and the values are for another. Spins are parallel out to 11.94 Å, and opposed in all of the V–V pairs at 12.10 Å and in all at 12.42 Å. The spins form alternating (001) layers, 12.1 Å apart.", "This is the lowest state found from 11 collinear starts. The list's distances and energies, per V, are from rougher runs with fewer k-points, on the structure relaxed from parallel spins. With the two compared states relaxed and with the full k-points, this state lies 3.8 meV per V below parallel spins. The list leaves out further states, from +54 up."]}}